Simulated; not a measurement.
{"formula": "Hf2TiN3", "space_group": "I4/mmm", "property": "optical response and colour of a metal", "method": {"name": "r²SCAN", "program": "dft", "known_error": "In our tests on 21 metals, its reflectance near 633 nm missed the measured one by 4 percentage points in the median, but by 19 to 28 in copper, TiN and AuAl₂, and in an earlier test by 38 in VN."}, "notes": ["The spectrum is that of independent particles, without local fields or spin–orbit coupling. The free electrons' damping isn't calculated, but taken as 0.1 eV. The transitions between bands are smeared by 0.1 eV, and their lifetimes, which would smooth peaks and dips, are left out.", "A reflectance is a flat surface's at normal incidence, and the colour is that of its mirror reflection in daylight. They and ε are means over polarisations. The film is free-standing and has that mean ε, and the sunlight is AM1.5G. The sphere is far smaller than the wavelength, and a value for a range is a mean over photon energy.", "The lowest plasmon is taken as the first energy at which ε₁ rises through zero with an ε₂ under 2, or under 5 if that zero is sharp. The strongest peak of energy loss can lie far higher."], "values": {"unscreened_plasma_energy_of_free_electrons_eV": 7.02, "least_unscreened_plasma_energy_over_polarisations_eV": 3.88, "polarisation_of_plasmon_and_onset": "across c", "lowest_plasmon_eV": 3.22, "interband_onset_eV": null, "width_of_clear_window_above_plasmon_eV": 0.0, "reflectance_percent": {"450 nm": 56, "550 nm": 83, "633 nm": 85, "650 nm": 84}, "permittivity_at_633_nm": {"ε1": -16, "ε2": 9.0}, "interband_ε2": {"0.5 eV": 6.7, "0.75 eV": 3.9, "1 eV": 2.8, "1.25 eV": 13, "1.5 eV": 30, "2 eV": 7.3, "3 eV": 2.8, "5 eV": 4.0}, "plasmonic_quality_−ε1/ε2_at_633_nm": 1.8, "colour_CIELAB": {"L*": 92, "a*": -4, "b*": 20, "C*": 20}, "sunlight_absorbed_by_an_opaque_piece_percent": 23, "daylight_through_a_10_nm_film_percent": 48, "width_of_hyperbolic_range_eV": 0.51, "absorption_of_a_small_sphere_in_water_um2_per_um3": {"400 to 700 nm": 50, "700 to 1350 nm": 1.3}, "mean_interband_ε2_from_800_to_2500_nm": 11}, "structure": {"cell": {"a": 3.142, "c": 13.412}, "sites": [["Hf", "4e", 0, 0, 0.341], ["Ti", "2a", 0, 0, 0], ["N", "2b", 0, 0, 0.5], ["N", "4e", 0, 0, 0.1675]], "relaxed_in": "r²SCAN", "starting_structure": "a calculated one from the Alexandria database"}, "ground_state": {"method": "r²SCAN", "program": "dft", "energy_above_hull_meV_per_atom": 31, "magnetic_order": "none"}, "notes_on_the_results": {"notes": ["The free electrons' plasma energy is 7.02 eV (8.2 across c and 3.9 along c). The plasmon is given for light polarised across c, where the crystal conducts best. With the transitions between bands, the lowest plasmon lies at 3.22 eV, where that polarisation's ε₁ rises through zero and ε₂, with the free electrons' part, is 1.6. By axis, the lowest plasmons are: 3.22 eV across c and none under 8 eV (a zero at 0.73 eV is too damped) along c.", "Up to 8 eV, the mean ε₂ of the transitions between bands has a local peak of 30 at 1.5 eV. For light polarised across c, the ε₂ of the transitions between bands is already over 1 at 0.3 eV, the lowest energy that is looked at, so no onset is given. But it falls under 1 higher up. Counting only energies below 5 eV, it stays there longest from 2.11 eV, and that stretch ends at 2.40 eV. It is over 1 at the plasmon, so no clear window, in which it would stay under 1, opens there.", "At 633 nm, by axis, ε is −14 + 3.2i across c and −20 + 21i along c. Depending on the polarisation, it reflects 89% across c and 76% along c, a contrast of 14 points by the unrounded values.", "Between 0.5 and 5 eV, a small sphere of it in water absorbs with its most prominent peak at 2.56 eV, where its cross-section for each volume is 111 μm² per μm³ and ε is −3.7 + 1.8i for the polarisation that absorbs most. The sphere's plasmon needs ε₁ near −3.5 and a small ε₂.", "From 0.80 eV to 1.31 eV the crystal is hyperbolic: ε₁ is negative for one polarisation and positive for another, and in both larger in size than ε₂. The loss matters least at 0.97 eV, where ε is −67 + 11i across c and 22 + 3.5i along c. Its lower end is set by the positive ε₁, and just beyond it ε is 5.6 + 6.5i along c. Its upper end is set by the positive ε₁, and just beyond it ε is 63 + 64i along c."]}, "run_times": {"this_property": ["r²SCAN single point with independent-particle optics (6 atoms, 1,125 k-points, 38 empty bands): 11 min on 4 vCPUs (Intel Xeon)."]}}